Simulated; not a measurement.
{"formula": "PbTa2V2O11", "space_group": "R-3m", "property": "band gap", "method": {"name": "HSE06, without phonons or spin–orbit coupling, but for the values that name the coupling", "program": "dft"}, "notes": ["The change that spin–orbit coupling makes to the gap is from HSE06 made self-consistent with it.", "Coordinates of k are in the reciprocal axes of the conventional cell."], "structure": {"cell": {"a": 5.558, "c": 27.06}, "sites": [["Pb", "3a", 0, 0, 0], ["Ta", "6c", 0, 0, 0.1292], ["V", "6c", 0, 0, 0.3933], ["O", "6c", 0, 0, 0.3331], ["O", "9d", 0.5, 0, 0.5], ["O", "18h", 0.1609, 0.8391, 0.0793]], "relaxed_in": "r²SCAN", "starting_structure": "a calculated one from the Open Quantum Materials Database"}, "values": {"band_gap_eV": 4.14, "gap_type": "direct", "valence_top_at": "Γ", "conduction_bottom_at": "Γ", "least_direct_gap_eV": 4.14, "band_gap_with_spin_orbit_eV": 4.03, "least_direct_gap_with_spin_orbit_eV": 4.03}, "measured": ["Measured on PbTa2V2O11 (Cm): band gap 2.24 eV (powder, UV-vis diffuse reflectance)."], "ground_state": {"method": "r²SCAN", "program": "dft", "energy_above_hull_meV_per_atom": 12, "band_gap_eV": 3.1, "band_gap_with_spin_orbit_eV": 2.99, "magnetic_order": "none"}, "notes_on_the_results": {"notes": ["The valence bands are as high at the zone-boundary point k = (0, 0, 1.5), to within 0.01 eV."], "on_the_method": {"known_error": "In our tests on 35 oxides of early transition metals to which it gave over 4 eV, HSE06's gap was always wider than the measured one, mostly an edge of absorption, by 1.0 eV on average."}}, "run_times": {"this_property": ["HSE06 single point with band energies, 2 runs (16 atoms, 25 k-points): 18 s (bands at 3 k-points) and 18 s (bands at 1 k-point) on 16 vCPUs (AMD EPYC).", "HSE06+SOC single point with band energies (16 atoms, 25 k-points, bands at 1 k-point): 1.8 min on 16 vCPUs (AMD EPYC).", "Together these used 38 vCPU-minutes."]}}